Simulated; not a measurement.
{"formula": "TlNpSnSe3", "space_group": "P2_1/m", "property": "electric field gradients and quadrupole couplings", "method": {"name": "r²SCAN+rVV10", "program": "dft", "known_error": "In our tests on 74 crystals, none a known magnet or with a U, 83 quadrupole couplings lay typically 10% from the measured ones, but small ones can be far off, and in four salts with nearly degenerate d orbitals Fe's Mössbauer splittings were mostly 1.6 to 3 times too large."}, "notes": ["The gradients are for atoms at rest. Vzz is the tensor's principal value of largest size. A site's number counts its element's sites in the structure's order.", "Spin–orbit coupling is left out, which can move the gradients at and beside Tl, Np and Sn. In our tests it moved some heavy elements' by next to nothing, and Bi's in Bi₂Se₃ by over half.", "We haven't compared a gradient at Tl with measurement, so the known error doesn't cover it.", "The gradients are those of the magnetic state, whose order, uneven filling of the orbitals or slight distortion can give a site a gradient or an asymmetry that the structure's symmetry forbids. Where it makes a site's atoms differ, the largest is given.", "The remaining notes are on the crystal's structure and ground state.", "A partly filled 5f shell has several states in r²SCAN, and a calculation can end in one that is up to 0.1 eV per atom above the lowest, with another gap and another ranking of the magnetic orders.", "The ground state's moments on neptunium are the spins alone, without the orbital moments that spin–orbit coupling brings. The real moments on neptunium, and their order, may be quite different, or they may vanish.", "r²SCAN puts the filled 5f levels of neptunium too high and the empty ones too low, so the real gap may be much wider than r²SCAN's.", "The ground state's two gaps alone don't show whether spin–orbit coupling has inverted the bands.", "With spin–orbit coupling a gap in r²SCAN+rVV10 is usually too narrow, unless the bands are inverted, so it needn't be nearer the real one than the gap without.", "r²SCAN+rVV10 can choose the wrong magnetic order, or give one to a crystal that really has none."], "caution": "Some of these results are doubtful; see the notes after them.", "structure": {"cell": {"a": 9.236, "b": 4.173, "c": 9.567, "beta": 99.19}, "sites": [["Tl", "2e", 0.1646, 0.25, 0.1729], ["Np", "2e", 0.6359, 0.25, 0.1663], ["Sn", "2e", 0.1395, 0.25, 0.532], ["Se", "2e", 0.1346, 0.25, 0.8164], ["Se", "2e", 0.5868, 0.25, 0.8563], ["Se", "2e", 0.6702, 0.25, 0.4744]], "relaxed_in": "r²SCAN+rVV10", "starting_structure": "a calculated one from the Alexandria database"}, "values": {"sites": {"Tl": {"Vzz_1e21_V_per_m2": 11.5, "asymmetry": 0.65}, "Np": {"Vzz_1e21_V_per_m2": null}, "Sn": {"Vzz_1e21_V_per_m2": -9.61, "asymmetry": 0.65}, "Se1": {"Vzz_1e21_V_per_m2": 22.6, "asymmetry": 0.2, "Vzz_axis": "along c (towards a neighbouring Sn)"}, "Se2": {"Vzz_1e21_V_per_m2": -5.88, "asymmetry": 0.81, "Vzz_axis": "towards a neighbouring Np"}, "Se3": {"Vzz_1e21_V_per_m2": -19.6, "asymmetry": 0.69, "Vzz_axis": "towards a neighbouring Np"}}}, "ground_state": {"method": "r²SCAN+rVV10", "program": "dft", "energy_above_hull_meV_per_atom": 55, "magnetic_order": "ferromagnetic", "kind_of_order_is_decided_in_this_method": false}, "notes_on_the_results": {"notes": ["In 10²¹ V/m², Vzz comes out as −8.58 (asymmetry 0.62) at Np. That isn't given as a value, since the f shell may be partly filled, and this calculation can't be relied on for which of its orbitals are filled.", "By Löwdin's projections, Se1's p orbital along the axis of Vzz holds 1.35 electrons, and the two across it 1.59 each on average; Se2's p orbital along the axis of Vzz holds 1.57 electrons, and the two across it 1.49 each on average; Se3's p orbital along the axis of Vzz holds 1.63 electrons, and the two across it 1.41 each on average. These counts move charge from anions to cations, so they compare only between sites with like neighbours, and to about 0.03 electron. In our tests such counts followed large changes of a gradient, but not always those of about 10%.", "Where the asymmetry is near 1, Vzz's sign and axis say little.", "The remaining notes are on the crystal's structure and ground state.", "The magnetic order is undecided, since an order that lay near or below parallel spins in rougher runs has no final run on this structure."]}, "run_times": {"this_property": ["r²SCAN+rVV10 single point with electric field gradients (24 atoms, 54 k-points, spin-polarised): 9.1 min on 16 vCPUs (Intel Xeon).", "r²SCAN+rVV10 single point (24 atoms, 54 k-points, spin-polarised): 9.7 min on 16 vCPUs (Intel Xeon).", "Together these used 5.0 vCPU-hours."]}}